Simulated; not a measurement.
{"formula": "BaGd2ZnO5", "space_group": "Pnma", "property": "band gap", "method": {"name": "HSE06, without phonons or spin–orbit coupling", "program": "dft", "known_error": "In our tests on crystals other than halides to which it gave 4 to 6 eV, HSE06 missed 14 measured band gaps by 0.4 eV on average, nearly always too narrow, and 28 edges of absorption by as much, either way."}, "notes": ["HSE06 with spin–orbit coupling isn't set up here for magnets.", "The remaining notes are on the crystal's structure and ground state.", "r²SCAN can choose the wrong magnetic order, or give one to a crystal that really has none."], "caution": "The crystal's structure or ground state is in some doubt; see the notes after the results.", "structure": {"cell": {"a": 12.468, "b": 5.768, "c": 7.15}, "sites": [["Ba", "4c", 0.0998, 0.25, 0.0764], ["Gd", "4c", 0.2075, 0.25, 0.6189], ["Gd", "4c", 0.4254, 0.25, 0.8987], ["Zn", "4c", 0.3498, 0.25, 0.3087], ["O", "4c", 0.4006, 0.25, 0.5699], ["O", "8d", 0.0654, 0.5049, 0.668], ["O", "8d", 0.2248, 0.0035, 0.3551]], "relaxed_in": "r²SCAN", "starting_structure": "a measured one from the Crystallography Open Database"}, "values": {"band_gap_eV": 4.57, "gap_type": "direct", "valence_top_at": "Γ", "conduction_bottom_at": "Γ", "least_direct_gap_eV": 4.57, "band_gap_with_spin_orbit_eV": null}, "ground_state": {"method": "r²SCAN", "program": "dft", "energy_above_hull_meV_per_atom": 0, "band_gap_eV": 3.48, "magnetic_order": "antiferromagnetic", "kind_of_order_is_decided_in_this_method": false}, "notes_on_the_results": {"notes": ["The remaining notes are on the crystal's structure and ground state.", "The magnetic order is undecided, since the lowest states are too close to rank with confidence."]}, "run_times": {"this_property": ["HSE06 single point with band energies (36 atoms, 18 k-points, bands at 6 k-points, spin-polarised): 1.9 min on 32 vCPUs (AMD EPYC)."]}}